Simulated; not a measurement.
{"formula": "C21H15NS", "space_group": "P-1", "property": "Bader charges", "method": {"name": "r²SCAN+rVV10, with Bader's analysis of the density", "program": "our DFT code", "known_error": "In our tests on over 100 crystals, our DFT code's and VASP's mean charges of an element differed by 0.01 e in the median, and by about 0.3 e at most, in perchlorates, where our DFT code's match a calculation with all the electrons."}, "notes": ["Sites are numbered by element in the order of the structure's list, and are given only where an element's atoms differ by 0.05 e or more.", "A Bader charge is not an oxidation state: in a salt it's usually smaller, and in an alloy it also counts how the atoms share the space.", "Our own script averages the atoms' charges, and gives any maximum of the density on a bond between two like atoms of a non-metal or metalloid to those atoms.", "The remaining notes are on the crystal's structure and ground state.", "In a crystal of molecules, the gap in r²SCAN+rVV10 was typically 35 to 45% narrower than by G₀W₀ in our tests."], "structure": {"cell": {"a": 6.099, "b": 11.811, "c": 11.62, "alpha": 109.08, "beta": 96.61, "gamma": 104.21}, "sites": [["C", "2i", 0.001, 0.1743, 0.184], ["C", "2i", 0.019, 0.7888, 0.4669], ["C", "2i", 0.0285, 0.6666, 0.4403], ["C", "2i", 0.0637, 0.0647, 0.1685], ["C", "2i", 0.0837, 0.4081, 0.2886], ["C", "2i", 0.1246, 0.5957, 0.7866], ["C", "2i", 0.1414, 0.2907, 0.2718], ["C", "2i", 0.14, 0.3268, 0.8989], ["C", "2i", 0.1821, 0.8751, 0.4382], ["C", "2i", 0.2054, 0.6291, 0.3856], ["C", "2i", 0.232, 0.4133, 0.0202], ["C", "2i", 0.2676, 0.0706, 0.2387], ["C", "2i", 0.2409, 0.233, 0.8501], ["C", "2i", 0.2787, 0.6981, 0.8778], ["C", "2i", 0.3575, 0.8382, 0.3836], ["C", "2i", 0.3487, 0.2937, 0.3412], ["C", "2i", 0.3709, 0.7173, 0.3588], ["C", "2i", 0.412, 0.1858, 0.3249], ["C", "2i", 0.4198, 0.4049, 0.0927], ["C", "2i", 0.43, 0.2247, 0.9222], ["C", "2i", 0.4784, 0.6898, 0.9552], ["H", "2i", -0.0095, 0.3315, 0.8423], ["H", "2i", 0.0477, 0.0243, 0.8997], ["H", "2i", 0.0983, 0.4, 0.5364], ["H", "2i", 0.1175, 0.1839, 0.4895], ["H", "2i", 0.1533, 0.5059, 0.7744], ["H", "2i", 0.1736, 0.9701, 0.4581], ["H", "2i", 0.1565, 0.4876, 0.0594], ["H", "2i", 0.1708, 0.1658, 0.7556], ["H", "2i", 0.3142, -0.0149, 0.2254], ["H", "2i", 0.4873, 0.905, 0.3622], ["H", "2i", 0.4588, 0.3837, 0.4084], ["H", "2i", 0.426, 0.8091, 0.6214], ["H", "2i", 0.51, 0.6891, 0.3186], ["H", "2i", 0.4838, 0.47, 0.1883], ["H", "2i", 0.4912, 0.848, 0.1174], ["N", "2i", 0.2358, 0.5119, 0.365], ["S", "2i", 0.2557, 0.848, 0.9149]], "relaxed_in": "r²SCAN+rVV10", "starting_structure": "a measured one from the Crystallography Open Database"}, "values": {"mean_charges_e": {"C": 0.01, "H": 0.06, "N": -1.3, "S": 0.25}, "charges_of_unlike_sites_e": {"C1": -0.21, "C2": -0.05, "C3": -0.06, "C4": -0.02, "C5": 0.71, "C6": 0.0, "C7": 0.01, "C8": -0.04, "C9": -0.06, "C10": 0.42, "C11": -0.02, "C12": -0.03, "C13": -0.03, "C14": -0.22, "C15": -0.05, "C16": -0.03, "C17": -0.05, "C18": -0.03, "C19": -0.02, "C20": -0.05, "C21": 0.0, "H1": 0.06, "H2": 0.07, "H3": 0.07, "H4": 0.06, "H5": 0.07, "H6": 0.04, "H7": 0.05, "H8": 0.06, "H9": 0.05, "H10": 0.04, "H11": 0.11, "H12": 0.07, "H13": 0.05, "H14": 0.07, "H15": 0.04}, "mean_basin_volumes_Å3": {"C": 10.9, "H": 6.7, "N": 15.8, "S": 25.0}}, "ground_state": {"method": "r²SCAN+rVV10", "program": "our DFT code", "energy_above_hull_meV_per_atom": 193, "magnetic_order": "none"}, "notes_on_the_results": {"notes": ["The remaining notes are on the crystal's structure and ground state.", "Its volume ends 6% smaller than in the measured structure from which it began. The calculation leaves out thermal and zero-point expansion."]}, "run_times": {"this_property": ["Our DFT code, r²SCAN+rVV10 single point with Bader charges (76 atoms, 60 k-points): 27 s on 16 vCPUs (AMD EPYC)."]}}